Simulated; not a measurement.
{"material": "amorphous SiO₂/largely crystalline HfO₂ with an oxide layer of 75% Ta and 25% Al", "family": "dipole layers between amorphous silica and largely crystalline hafnia", "design": {"dopant": "Al", "codopant": "Ta", "share": 75}, "added_cations_1e14_per_cm2": {"Al": 1.81, "Ta": 5.44}, "method": "Learned potentials made this structure. NEP89 quenched the two films, and PET-MAD relaxed them, and then, with every mass set to 25 u, melted the middle of the stack at 5000 K, held it at 3200 K for 4.5 ps, cooled it to 1400 K in 9 ps and then to 100 K, and relaxed it. r²SCAN at 500 eV (PAW, Γ point, dipole correction) then relaxed it for up to 12 steps, towards 0.12 eV/Å. Atoms tagged 0 stayed where the potentials put them, and those tagged 2 moved as one body. The undoped stacks' and crystalline oxides' values were calculated beforehand in the DFT code, with the same PAW files. A threshold shift is the vacuum step of a blank, which is the same stack with a layer of HfO₂, less this stack's.", "check_against_measurements": "This method missed its check: for six elements, differences between mean shifts were 0.32 V off, where 0.25 was allowed and predicting no change gives 0.44. That supports a large change's direction, and not its size. The other quantities are unchecked. Measured with Al alone, in other stacks: +40 mV for each 10¹⁴/cm² (Suarez-Segovia et al., IEEE Electron Device Letters), and +0.12 V for 0.56 nm of its oxide (Zheng et al., IEEE Transactions on Electron Devices, 2022).", "limits": "There is no silicon channel, gate metal or fixed charge, and the layer was put at the interface by hand. The potentials have no explicit long-range electrostatics. PET-MAD's energies favour large dipoles more than r²SCAN's do, so it probably exaggerates differences between layers. The slab's free faces can set its gap. The melt's height is fixed by an assumed volume for each oxide, which the added thickness mostly repeats.", "note": "This is one small glass. Its step scatters from glass to glass by 0.6 to 1.2 V, depending on the layer, so only the mean of many is a prediction. A state's shares are as the DFT code divides it among the atoms, and another division would give other shares.", "zero_of_the_shifts": "The blank only adds HfO₂ to HfO₂, which should shift nothing, yet its vacuum step lies 0.26 ± 0.05 V from that of the stack with no layer, for an unknown cause. So the zero of these shifts is unsure by about that much, and those from the blank were mostly more negative than the measured ones.", "threshold_shift_of_all_cells_V": {"mean": 0.017, "standard_error": 0.079, "cells": 126, "mean_from_the_stack_with_no_layer": 0.278}, "r2SCAN": {"vacuum_step_hafnia_less_silica_eV": -0.445, "slab_gap_eV": 3.599, "highest_filled_state_shares": {"O": 0.96, "Si": 0.0, "Hf": 0.04, "Al": 0.0, "Ta": 0.0}, "lowest_empty_state_shares": {"O": 0.33, "Si": 0.02, "Hf": 0.01, "Al": 0.0, "Ta": 0.64}, "threshold_shift_V": -1.451, "largest_force_left_eV_per_angstrom": 0.114, "dopants": {"Al": {"effective_coordination_number": 3.63, "oxygen_bond_angstrom": 1.752, "share_of_its_oxygens_on_Si": 0.62, "share_of_its_oxygens_on_Hf": 0.25}, "Ta": {"effective_coordination_number": 5.04, "oxygen_bond_angstrom": 1.947, "share_of_its_oxygens_on_Si": 0.31, "share_of_its_oxygens_on_Hf": 0.38}}, "Si_O_Si_bridges": 43, "oxygens_on_one_Si": 10, "O_O_bonds": 0}, "structure_from_the_learned_potentials": {"cell_angstrom": [10.5, 10.5, 30.0], "elements": "O O O O Si Si O Si Si Si Si O O Si O O O O Si O O O Si O O O Si Si O Si Si Si Si O O O O Si O O O Si O Si O O O O Si O O O O O O Si Si O Si O O O O O Si O O O O Si O O Hf O O O O O O O O O O O O O O Hf O Hf O Hf O O Hf O O O O O Hf Hf O Hf O O O O O Hf O Hf Hf Hf O Hf O Hf O Hf O O O O O O Hf Hf Hf O Hf O O O Hf Hf Hf O O O O Hf Hf O Al Ta Ta O O O Ta O O O O O O Ta O O Al Ta O O Ta O O O O O", "tags": "11100110101111110100100100100100010101110111101110000011010011101010010111211112112221122211221212112121222222211222121212121112221211212112111211111111111111111111111111", "positions_angstrom": [[1.407, 4.946, 11.538], [9.066, 8.041, 11.491], [9.661, 1.273, 14.86], [1.158, 9.436, 7.559], [10.282, 9.322, 8.365], [7.165, 6.877, 14.874], [1.632, 10.062, 16.025], [3.871, 9.848, 6.873], [0.569, 4.526, 12.878], [7.702, 5.45, 6.825], [3.836, 0.22, 9.744], [5.127, 3.831, 12.877], [0.63, 6.902, 10.126], [9.734, 5.482, 15.113], [0.839, 7.643, 18.839], [10.107, 3.297, 12.392], [6.388, 6.367, 6.626], [1.409, 8.591, 11.881], [8.786, 3.986, 9.218], [4.925, 8.612, 6.703], [10.261, 4.527, 9.514], [4.45, 1.598, 9.195], [5.206, 7.167, 7.386], [8.965, 10.008, 13.056], [5.641, 7.363, 8.951], [8.546, 9.056, 5.785], [6.206, 5.046, 12.764], [4.771, 2.083, 7.682], [7.656, 3.997, 6.09], [1.053, 5.326, 10.009], [1.164, 9.407, 5.947], [3.706, 4.853, 8.282], [9.131, 0.048, 6.188], [4.783, 4.957, 9.489], [3.899, 6.18, 7.346], [8.15, 3.358, 10.551], [9.299, 10.493, 7.818], [8.51, 3.24, 12.13], [6.517, 9.248, 12.417], [6.096, 5.906, 14.126], [9.624, 7.906, 7.905], [8.081, 8.738, 12.62], [3.807, 7.108, 10.824], [8.426, 0.778, 13.892], [5.025, 10.155, 10.671], [0.422, 7.996, 5.539], [2.539, 0.341, 10.766], [4.977, 0.999, 13.085], [5.112, 6.397, 10.194], [3.931, 3.467, 7.45], [6.352, 2.299, 7.549], [4.395, 0.877, 6.638], [0.125, 0.099, 5.482], [2.744, 9.601, 5.688], [10.043, 5.652, 13.481], [2.149, 10.108, 12.154], [9.46, 7.758, 6.269], [3.619, 9.323, 12.643], [7.792, 2.586, 6.896], [8.871, 6.288, 6.049], [6.084, 6.013, 11.445], [7.98, 1.866, 12.779], [7.988, 7.627, 13.722], [8.246, 1.367, 5.906], [5.16, 10.122, 12.275], [8.867, 2.793, 8.107], [1.311, 0.382, 13.222], [2.251, 5.004, 8.98], [7.91, 5.144, 8.43], [0.06, 8.178, 10.904], [3.472, 9.816, 8.461], [0.019, 9.463, 9.938], [1.918, 5.902, 19.135], [3.943, 4.32, 15.264], [1.509, 9.46, 24.516], [1.615, 4.203, 14.058], [2.667, 5.397, 17.117], [5.968, 7.864, 18.722], [5.813, 3.772, 18.526], [6.751, 5.962, 24.518], [3.206, 9.368, 20.827], [0.508, 2.359, 20.403], [1.823, 7.71, 22.699], [9.566, 9.465, 24.466], [9.563, 5.97, 24.473], [3.439, 7.887, 18.603], [0.84, 4.178, 18.791], [5.604, 0.713, 24.087], [4.354, 4.22, 22.506], [8.196, 5.966, 22.996], [5.732, 9.541, 20.551], [4.584, 7.737, 20.37], [4.353, 0.713, 22.5], [7.079, 4.215, 22.703], [7.174, 5.992, 19.015], [7.078, 0.714, 22.702], [3.115, 6.249, 20.818], [4.309, 5.972, 24.464], [2.888, 1.839, 14.706], [8.434, 0.677, 19.208], [5.608, 4.214, 24.09], [4.545, 0.737, 20.329], [7.078, 7.714, 22.705], [4.759, 4.001, 20.504], [1.827, 0.713, 22.698], [9.606, 0.714, 22.512], [9.565, 2.464, 24.467], [6.752, 9.464, 24.518], [1.824, 4.216, 22.693], [2.941, 9.462, 22.982], [4.31, 9.465, 24.455], [9.943, 0.63, 20.457], [1.902, 9.394, 19.2], [0.361, 0.712, 24.093], [9.605, 4.216, 22.513], [5.603, 7.713, 24.091], [0.46, 5.881, 20.63], [0.362, 4.213, 24.094], [3.261, 2.65, 17.392], [0.359, 7.711, 24.097], [8.411, 5.942, 20.817], [1.508, 5.959, 24.517], [8.51, 9.326, 20.89], [1.508, 2.466, 24.51], [8.393, 4.272, 18.856], [0.53, 9.369, 20.703], [7.351, 2.424, 19.108], [2.944, 5.964, 22.985], [8.194, 9.464, 22.994], [4.311, 2.465, 24.454], [9.872, 4.16, 20.343], [6.752, 2.464, 24.514], [5.965, 0.827, 18.558], [0.627, 0.425, 18.73], [8.196, 2.464, 22.993], [9.862, 7.611, 20.399], [2.943, 2.465, 22.98], [8.51, 2.566, 20.86], [5.735, 5.895, 20.405], [9.606, 7.711, 22.512], [3.321, 2.478, 20.819], [1.681, 2.194, 18.622], [7.321, 9.423, 19.224], [4.353, 7.712, 22.502], [2.994, 7.59, 12.228], [4.795, 7.825, 16.95], [2.406, 5.697, 15.179], [0.604, 2.105, 16.722], [6.309, 7.862, 15.76], [7.177, 0.4, 14.806], [6.435, 0.469, 16.616], [7.614, 9.729, 17.204], [5.531, 2.292, 15.732], [3.516, 4.53, 19.081], [8.385, 6.198, 15.694], [4.926, 9.777, 16.64], [7.888, 2.045, 17.06], [4.526, 2.595, 14.256], [2.663, 6.59, 13.522], [5.432, 5.93, 17.306], [9.387, 2.468, 16.267], [1.237, 1.008, 15.164], [3.098, 0.6, 18.954], [8.438, 7.618, 18.917], [4.284, 4.195, 17.291], [7.699, 4.444, 12.806], [9.486, 3.954, 15.457], [0.613, 6.113, 15.724], [3.481, 7.313, 15.778], [5.884, 2.33, 20.621]]}, "structure_after_r2SCAN": {"cell_angstrom": [10.5, 10.5, 30.0], "elements": "O O O O Si Si O Si Si Si Si O O Si O O O O Si O O O Si O O O Si Si O Si Si Si Si O O O O Si O O O Si O Si O O O O Si O O O O O O Si Si O Si O O O O O Si O O O O Si O O Hf O O O O O O O O O O O O O O Hf O Hf O Hf O O Hf O O O O O Hf Hf O Hf O O O O O Hf O Hf Hf Hf O Hf O Hf O Hf O O O O O O Hf Hf Hf O Hf O O O Hf Hf Hf O O O O Hf Hf O Al Ta Ta O O O Ta O O O O O O Ta O O Al Ta O O Ta O O O O O", "tags": "11100110101111110100100100100100010101110111101110000011010011101010010111211112112221122211221212112121222222211222121212121112221211212112111211111111111111111111111111", "positions_angstrom": [[1.534, 4.993, 11.519], [9.197, 7.985, 11.507], [9.959, 1.172, 14.856], [1.158, 9.436, 7.559], [10.282, 9.322, 8.365], [7.51, 6.87, 14.865], [2.007, 9.957, 15.947], [3.871, 9.848, 6.873], [0.812, 4.474, 12.888], [7.702, 5.45, 6.825], [3.92, 0.188, 9.746], [5.496, 3.789, 12.897], [0.715, 6.925, 10.077], [10.036, 5.353, 15.173], [1.319, 7.425, 18.893], [10.326, 3.282, 12.344], [6.388, 6.367, 6.626], [1.537, 8.559, 11.877], [8.786, 3.986, 9.218], [4.925, 8.612, 6.703], [10.251, 4.571, 9.53], [4.45, 1.598, 9.195], [5.206, 7.167, 7.386], [9.096, 10.116, 12.865], [5.641, 7.363, 8.951], [8.546, 9.056, 5.785], [6.476, 5.073, 12.711], [4.771, 2.083, 7.682], [7.656, 3.997, 6.09], [1.073, 5.339, 10.011], [1.164, 9.407, 5.947], [3.706, 4.853, 8.282], [9.131, 0.048, 6.188], [4.808, 4.942, 9.465], [3.899, 6.18, 7.346], [8.259, 3.278, 10.566], [9.299, 10.493, 7.818], [8.722, 3.265, 12.136], [6.662, 9.111, 12.374], [6.412, 6.02, 14.012], [9.624, 7.906, 7.905], [8.262, 8.76, 12.622], [3.898, 7.053, 10.87], [8.676, 0.785, 13.905], [5.146, 10.113, 10.627], [0.422, 7.996, 5.539], [2.656, 0.307, 10.785], [5.26, 0.915, 13.05], [5.179, 6.362, 10.189], [3.931, 3.467, 7.45], [6.352, 2.299, 7.549], [4.395, 0.877, 6.638], [0.125, 0.099, 5.482], [2.744, 9.601, 5.688], [10.319, 5.58, 13.558], [2.309, 10.058, 12.167], [9.46, 7.758, 6.269], [3.777, 9.273, 12.627], [7.792, 2.586, 6.896], [8.871, 6.288, 6.049], [6.234, 5.965, 11.357], [8.162, 1.999, 12.961], [8.351, 7.805, 13.869], [8.246, 1.367, 5.906], [5.334, 10.039, 12.233], [8.867, 2.793, 8.107], [1.501, 0.353, 13.234], [2.251, 5.004, 8.98], [7.91, 5.144, 8.43], [0.175, 8.179, 10.902], [3.472, 9.816, 8.461], [0.066, 9.461, 9.934], [2.399, 5.672, 19.171], [4.253, 4.194, 15.23], [2.026, 9.222, 24.549], [1.9, 4.099, 14.013], [3.024, 5.158, 17.124], [6.449, 7.569, 18.742], [6.29, 3.606, 18.539], [7.268, 5.724, 24.552], [3.712, 9.126, 20.867], [0.994, 2.102, 20.459], [2.34, 7.471, 22.732], [10.083, 9.227, 24.499], [10.08, 5.731, 24.506], [3.896, 7.643, 18.672], [1.349, 3.931, 18.871], [6.121, 0.474, 24.12], [4.87, 3.981, 22.539], [8.712, 5.727, 23.03], [6.225, 9.311, 20.541], [5.084, 7.491, 20.412], [4.87, 0.474, 22.534], [7.596, 3.976, 22.736], [7.724, 5.755, 19.134], [7.595, 0.475, 22.736], [3.629, 5.979, 20.858], [4.826, 5.734, 24.497], [3.242, 1.741, 14.681], [8.863, 0.444, 19.226], [6.124, 3.975, 24.123], [5.04, 0.524, 20.36], [7.594, 7.476, 22.738], [5.218, 3.802, 20.515], [2.344, 0.474, 22.732], [10.123, 0.475, 22.546], [10.082, 2.225, 24.5], [7.269, 9.226, 24.552], [2.341, 3.978, 22.726], [3.458, 9.223, 23.016], [4.827, 9.226, 24.489], [10.386, 0.396, 20.479], [2.376, 9.173, 19.274], [0.878, 0.473, 24.127], [10.122, 3.978, 22.547], [6.12, 7.475, 24.124], [0.947, 5.655, 20.667], [0.878, 3.974, 24.127], [3.65, 2.456, 17.411], [0.876, 7.472, 24.13], [8.906, 5.721, 20.844], [2.025, 5.72, 24.55], [9.002, 9.093, 20.902], [2.025, 2.227, 24.543], [8.908, 4.035, 18.898], [1.023, 9.152, 20.769], [7.805, 2.214, 19.145], [3.461, 5.725, 23.018], [8.71, 9.226, 23.028], [4.828, 2.226, 24.488], [10.392, 3.905, 20.391], [7.269, 2.225, 24.547], [6.368, 0.673, 18.596], [1.079, 0.178, 18.761], [8.713, 2.225, 23.026], [10.374, 7.401, 20.436], [3.46, 2.227, 23.014], [9.011, 2.318, 20.885], [6.244, 5.665, 20.471], [10.123, 7.472, 22.546], [3.797, 2.276, 20.811], [2.139, 1.942, 18.676], [7.797, 9.166, 19.225], [4.87, 7.474, 22.536], [3.112, 7.532, 12.285], [5.153, 7.608, 16.997], [2.709, 5.565, 15.232], [0.93, 1.942, 16.771], [6.653, 7.766, 15.832], [7.464, 0.296, 14.828], [6.783, 0.277, 16.673], [7.994, 9.552, 17.208], [5.851, 2.237, 15.784], [4.027, 4.372, 19.054], [8.669, 6.081, 15.666], [5.276, 9.608, 16.756], [8.249, 1.855, 17.094], [4.886, 2.513, 14.262], [2.838, 6.554, 13.6], [5.721, 5.725, 17.182], [9.729, 2.317, 16.295], [1.582, 0.935, 15.174], [3.556, 0.377, 19.017], [8.944, 7.396, 18.943], [4.727, 3.979, 17.268], [8.012, 4.585, 12.706], [9.787, 3.823, 15.512], [0.918, 5.944, 15.814], [3.788, 7.162, 15.839], [6.363, 2.14, 20.664]]}, "run_times": ["melt and quench of 2 cells with the learned potential PET-MAD, 64 runs (170 atoms): 2,696 to 5,265 s each on 4 vCPUs (AMD EPYC, Intel Xeon).", "r²SCAN relaxation, 128 runs (170 atoms): 122 to 1,030 s each on 16 vCPUs (AMD EPYC, Intel Xeon).", "HSE06 single point, 4 runs (170 atoms): 577 to 1,175 s each on 16 vCPUs (Intel Xeon)."]}